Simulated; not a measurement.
{"formula": "ScAl7N8", "space_group": "Cm", "property": "point defect", "of": {"defect": "Si on Al's site", "site": ["Al", "4b", 0.2544, 0.253, 0.5017]}, "method": {"name": "DD-RSH-CAM supercell at one k-point, with the atoms relaxed from where r²SCAN left them after a search in PBEsol, and corrected for its size, with r²SCAN's changes of energy in a larger supercell of 128 atoms", "program": "VASP 6.6.1, with our DFT code for the band gap and the permittivities, and pydefect 0.10.1 for the correction", "known_error": "Seventeen donors' levels were 0.19 eV from measured ones on average, but the six deeper than 0.1 eV were 0.4 off and the worst 1.7; those tests had no larger supercell and no relaxation in the hybrid."}, "notes": ["Only the nearest neighbours are listed, so longer bonds may be left out. An element's sites are numbered in the order in which the structure lists them.", "The remaining notes are on the crystal's structure and ground state.", "The gap in r²SCAN is typically 20 to 30% too narrow, by our tests."], "caution": "Some of these results are doubtful; see the notes after them.", "values": {"host_band_gap_eV": 6.07, "stable_charges": null, "transition_levels": [{"charges": "+1/0", "above_valence_band_eV": null, "below_conduction_band_eV": null}, {"charges": "0/-1", "above_valence_band_eV": null, "below_conduction_band_eV": null}]}, "structure": {"cell": {"a": 10.037, "b": 6.321, "c": 7.426, "beta": 132.42}, "sites": [["Sc", "2a", 0, 0, 0], ["Al", "2a", 0.0914, 0, 0.6677], ["Al", "2a", 0.5068, 0, 0.0055], ["Al", "2a", 0.5827, 0, 0.6645], ["Al", "4b", 0.2544, 0.253, 0.5017], ["Al", "4b", 0.3413, 0.2476, 0.1728], ["N", "2a", 0.2063, 0, 1.0004], ["N", "2a", 0.2828, 0, 0.6683], ["N", "2a", 0.7004, 0, 0.0034], ["N", "2a", 0.762, 0, 0.6476], ["N", "4b", 0.0329, 0.2643, 0.1804], ["N", "4b", 0.4455, 0.2523, 0.5033]], "relaxed_in": "r²SCAN", "starting_structure": "an ordered model of a disordered alloy, made by putting other elements into a structure from the Materials Project or the Crystallography Open Database and relaxing it with the learned potential PET-OMat"}, "ground_state": {"method": "r²SCAN", "program": "our DFT code", "energy_above_hull_meV_per_atom": 84, "magnetic_order": "none"}, "notes_on_the_results": {"notes": ["Charges from +1 to −1 were calculated, in a supercell of 64 atoms whose images lie 9.8 Å apart. There, at one mean-value k-point, away from Γ, VASP relaxed 46 defect structures with PBEsol, and then, with r²SCAN, the best at each charge that the defect held. A relaxation stops, often at its first step in the second functional, once it is predicted to gain under 4 meV more in the first or 8 meV in the second, and that gain is counted. One that runs out of steps may have up to 50 meV left. The size correction (after Kumagai and Oba) uses a static permittivity of 8.4 to 10.0 by axis. Each of three sites of Al had its own search through the charges. The numbers here are for the site Al4, on which the defect costs least in r²SCAN, to within 0.05 eV, at a charge of 0. Of the five sites that Al has, only three were calculated.", "VASP then relaxed the perfect cell and four of the defect's structures in DD-RSH-CAM, on the same lattice. The perfect cell's atoms hardly moved. The valence-band top is the perfect cell's highest level, moved by r²SCAN's step from its k-point to the true top. The gap of 6.07 eV is DD-RSH-CAM's by our DFT code on r²SCAN's structure, plus the 0.01 eV by which relaxing widened it at the cell's k-point. DD-RSH-CAM's share of exact exchange falls from 100% at short range to 22% at long range, which is the inverse of the crystal's electronic permittivity, and is half way between at 0.3 Å.", "With r²SCAN, VASP also relaxed the states that are stable or nearly so in a larger supercell, of 128 atoms whose images lie 11.9 Å apart, and corrected them likewise. That changed their energies by +0.01 eV at +1 and +0.02 eV at 0. DD-RSH-CAM wasn't run in that cell, and its energies at those charges are given the same changes.", "As the Fermi level rises through the gap, the defect's charge seems to go from +1 to 0, then −1. (+1/0) isn't settled: at a charge of 0, the study in r²SCAN, with self-interaction taken out, traps its electron, and the hybrid binds it less than that study does, and by under 0.6 eV if at all, starting from a structure from that study. Whatever that state's energy, the charges +1 and −1 cross 5.84 eV above the valence-band top and 0.22 eV below the conduction-band bottom, so the donor level is at least that deep. (0/−1) isn't settled: at a charge of 0, the study in r²SCAN, with self-interaction taken out, traps its electron, and the hybrid binds it less than that study does, and by under 0.6 eV if at all, starting from a structure from that study. The charge of −1 may not be stable at all, since the state at a charge of 0 may lie lower.", "Counting from the valence-band top, the study from r²SCAN's energies, in HSE06's gap of 5.3 eV, has (+1/0) at 4.74 eV. That puts (+1/0) 0.61 eV below HSE06's conduction-band bottom. That study's energy at a charge of 0 isn't plain r²SCAN's, whose self-interaction tends to spread a carrier. The trapped electron's energy is taken from its orbital, as calculated in the same structure without that carrier. Not all of that study's levels are settled.", "At a charge of +1, it has 4 N at 1.74 to 1.80 Å, where Al had 4 N at 1.87 to 1.93 Å. At a charge of −1, it has 4 N at 1.83 to 2.04 Å, where Al had 4 N at 1.87 to 1.93 Å, and lies 0.4 Å off the site.", "The defect's own relaxation in DD-RSH-CAM gained 0.00 eV at +1 and 0.01 eV at −1. With self-interaction taken out, the study in r²SCAN traps an electron 0.61 eV from the conduction-band bottom, at a charge of 0. Methods can differ by half an eV or more on such a carrier, even on one structure.", "The levels on the other sites are only for information, and are from r²SCAN's energies in the first supercell, counted from HSE06's valence-band top. On Al2 it costs 0.19 eV more in mid-gap, and has (+1/0) at 4.75 eV. On Al1 it costs 0.25 eV more in mid-gap, and has (+1/0) at 4.91 eV.", "These further numbers aren't settled. A state at a charge of 0 isn't counted, since a carrier is bound less than in r²SCAN with its self-interaction taken out. If it is counted, then by DD-RSH-CAM's own states, at +1, 0 and −1, (+1/0) lies 0.27 eV below the conduction-band bottom, and (0/−1) lies 0.17 eV below the conduction-band bottom.", "No starting structure put a second electron into the first one's distortion, so a state with two may lie lower than any here, which would deepen its level or add one."]}, "run_times": {"this_property": ["Our DFT code, r²SCAN DFPT permittivity and Born charges with their ground state (16 atoms, 63 k-points, 63-point k-mesh for the density and further k-points of its own for the field's response): 28 s on 4 vCPUs (Intel Xeon 6975P-C).", "Our DFT code, RPA@r²SCAN dielectric matrix at one q-point with its ground state (16 atoms, 4 k-points, 725 empty bands, 150 eV screening cutoff): 11 s on 16 vCPUs (AMD EPYC).", "Our DFT code, DD-RSH-CAM single point (16 atoms, 32 k-points): 19 s on 16 vCPUs (AMD EPYC).", "Our DFT code, DD-RSH-CAM's screened stand-in single point with band energies (16 atoms, 32 k-points, bands at 3 k-points): 42 s on 16 vCPUs (AMD EPYC).", "Our DFT code, r²SCAN single point (16 atoms, 63 k-points): 8 s on 4 vCPUs (AMD EPYC).", "Our DFT code, HSE06 single point with band energies (16 atoms, 32 k-points, bands at 3 k-points): 47 s on 16 vCPUs (AMD EPYC).", "Our DFT code, r²SCAN single point with band energies (16 atoms, 108 k-points, bands at 4 k-points): 12 s on 4 vCPUs (AMD EPYC).", "Our DFT code, r²SCAN DFPT Γ-point phonons, permittivity and Born charges with their ground state (16 atoms, 63 k-points, 63-point k-mesh for the density and further k-points of its own for the field's response): 95 s on 16 vCPUs (Intel Xeon).", "pydefect, finite-size charge corrections, 67 runs: 2 to 3 s each on 4 vCPUs, summing to 2.3 min.", "Its runs, timed or not, include those on the perfect crystal, and the semilocal search for the defect's structures."]}}